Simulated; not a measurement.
{"formula": "C5H4ClNO2", "space_group": "P2_1/c", "property": "band gap", "method": {"name": "HSE06, without phonons or spin–orbit coupling, but for the values that name the coupling", "program": "dft", "known_error": ""}, "notes": ["Coordinates of k are in the reciprocal axes of the conventional cell."], "structure": {"cell": {"a": 4.191, "b": 10.288, "c": 13.6, "beta": 107.64}, "sites": [["C", "4e", -0.0082, 0.0471, 0.2482], ["C", "4e", 0.0223, 0.525, 0.1503], ["C", "4e", 0.1875, 0.1446, 0.2291], ["C", "4e", 0.3579, 0.2037, 0.4053], ["C", "4e", 0.3757, 0.2278, 0.3077], ["H", "4e", 0.1505, 0.0163, 0.8127], ["H", "4e", 0.1723, 0.0896, 0.5007], ["H", "4e", 0.2033, 0.16, 0.1519], ["H", "4e", 0.4528, 0.1352, 0.7227], ["O", "4e", 0.1978, 0.0619, 0.6243], ["O", "4e", 0.43, 0.676, 0.7089], ["N", "4e", 0.1704, 0.1055, 0.4244], ["Cl", "4e", 0.4279, 0.704, 0.491]], "relaxed_in": "r²SCAN+rVV10", "starting_structure": "a measured one from the Crystallography Open Database"}, "values": {"band_gap_eV": 3.03, "gap_type": "indirect", "valence_top_at": "zone-boundary point k = (0.5, 0.5, −0.5)", "conduction_bottom_at": "Γ", "least_direct_gap_eV": 3.62, "least_direct_gap_at": "Γ", "band_gap_with_spin_orbit_eV": 3.03}, "ground_state": {"method": "r²SCAN+rVV10", "program": "dft", "energy_above_hull_meV_per_atom": 276, "band_gap_eV": 2.26, "magnetic_order": "none"}, "notes_on_the_results": {"notes": ["Spin–orbit coupling doesn't change the gap in r²SCAN on this structure, and so is taken not to change HSE06's.", "The remaining notes are on the crystal's structure and ground state.", "Its volume ends 6% smaller than in the measured structure from which it began. The calculation leaves out thermal and zero-point expansion."]}, "run_times": {"this_property": ["HSE06 single point with band energies (52 atoms, 24 k-points, bands at 5 k-points): 42 s on 32 vCPUs (Intel Xeon).", "r²SCAN single point, 2 runs (52 atoms): 5 s (20 k-points) and 24 s (72 k-points) on 16 vCPUs.", "r²SCAN single point with band energies, 2 runs (52 atoms, 20 k-points): 7 s (bands at 19 k-points) and 31 s (bands at 53 k-points) on 16 vCPUs.", "r²SCAN+SOC single point with band energies (52 atoms, 20 k-points, with a search for the band edges over many further k-points): 47 s on 16 vCPUs (Intel Xeon).", "Together these used 53 vCPU-minutes.", "Of these, the runs added for a study of the band edges with spin–orbit coupling (methods run: r²SCAN, r²SCAN+SOC) used 30 vCPU-minutes.", "A calculation may also rest on runs that weren't added for it."]}}